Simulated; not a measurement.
{"formula": "PmBiO4", "space_group": "C2/c", "property": "Bader charges", "method": {"name": "r²SCAN, with Bader's analysis of the density", "program": "our DFT code", "known_error": "In our tests on ten compounds of lanthanides with 4f in the core, our DFT code's charge on the lanthanide was 0.03 to 0.08 e higher than VASP's, and no other element's differed by more."}, "notes": ["A Bader charge is not an oxidation state: in a salt it's usually smaller, and in an alloy it also counts how the atoms share the space.", "Our own script averages the atoms' charges, and gives any maximum of the density on a bond between two like atoms of a non-metal or metalloid to those atoms.", "The values leave out spin–orbit coupling.", "The remaining notes are on the crystal's structure and ground state.", "Pm is calculated as trivalent, with its 4f electrons held in the core, so their moment and levels are left out. Its PAW file is pslibrary's, regenerated with an added f projector that was set by agreement with VASP.", "The gap in r²SCAN is typically 20 to 30% too narrow, by our tests.", "The ground state's values with spin–orbit coupling are our DFT code's without it, plus the changes that VASP finds in r²SCAN, since our DFT code can't add it with our PAW files that hold 4f electrons in the core."], "structure": {"cell": {"a": 7.336, "b": 11.347, "c": 5.301, "beta": 130.31}, "sites": [["Pm", "4e", 0, 0.1357, 0.25], ["Bi", "4e", 0, 0.6005, 0.25], ["O", "8f", 0.1668, 0.2846, 0.666], ["O", "8f", 0.2399, 0.4718, 0.2248]], "relaxed_in": "r²SCAN", "starting_structure": "a calculated one from the Open Quantum Materials Database"}, "values": {"mean_charges_e": {"Pm": 2.27, "Bi": 2.56, "O": -1.21}, "mean_basin_volumes_Å3": {"Pm": 15.4, "Bi": 13.3, "O": 13.8}}, "ground_state": {"method": "r²SCAN", "program": "our DFT code", "energy_above_hull_meV_per_atom": 8, "magnetic_order_without_4f_moments": "none"}, "notes_on_the_results": {"notes": ["The remaining notes are on the crystal's structure and ground state.", "The crystal lies 8 meV per atom above another structure of this formula, one built by analogy with a form of PrBiO₄, in space group P2_1/c."]}, "run_times": {"this_property": ["Our DFT code, r²SCAN single point with Bader charges (12 atoms, 224 k-points): 29 s on 4 vCPUs (Intel Xeon)."]}}